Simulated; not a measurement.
{"formula": "Ba4PHS2", "space_group": "Imma", "property": "effective masses", "method": {"name": "r²SCAN+rVV10 without spin–orbit coupling or phonons, as the bare bands' conductivity masses, averaged over each edge's carriers at 300 K", "program": "The DFT code and BoltzTraP2 26.3.1", "known_error": "In our tests against HSE06 with spin–orbit coupling, r²SCAN's mean masses were 8% off for the electrons of 12 semiconductors and 13% off for the holes of nine, which were mostly too light."}, "notes": ["A carrier's mass is the harmonic mean over directions.", "The distance to the next band is the least at one k-point, among the states within 0.1 eV of the edge."], "caution": "The crystal's structure or ground state is in some doubt; see the notes after the results.", "structure": {"cell": {"a": 9.055, "b": 9.058, "c": 12.639}, "sites": [["Ba", "8h", 0, 0.0033, 0.2488], ["Ba", "8i", 0.2428, 0.25, 0.4977], ["P", "4c", 0.25, 0.25, 0.25], ["H", "4a", 0, 0, 0], ["S", "4b", 0, 0, 0.5], ["S", "4d", 0.25, 0.25, 0.75]], "relaxed_in": "r²SCAN+rVV10", "starting_structure": "a calculated one from the Alexandria database"}, "values": {"electron_mass_mₑ": 0.57, "electron_masses_by_direction_mₑ": {"along b": 0.49, "along a": 0.51, "along c": 0.81}, "electron_density_of_states_mass_mₑ": 0.79, "effective_density_of_conduction_states_at_300_K_per_cm3": 1.8e+19, "conduction_bottom_at": "Γ", "distance_to_the_next_conduction_band_eV": 0.0, "hole_mass_mₑ": 0.78, "hole_masses_by_direction_mₑ": {"along a": 0.37, "along b": 1.0, "along c": 6.1}, "hole_density_of_states_mass_mₑ": 1.1, "effective_density_of_valence_states_at_300_K_per_cm3": 2.8e+19, "valence_top_at": "Γ", "distance_to_the_next_valence_band_eV": 0.22}, "ground_state": {"method": "r²SCAN+rVV10", "program": "dft", "energy_above_hull_meV_per_atom": 70, "magnetic_order": "none"}, "notes_on_the_results": {"notes": ["The remaining notes are on the crystal's structure and ground state.", "At its size, the gap in r²SCAN+rVV10 is typically 20 to 40% too narrow, by our tests, and can be under half the real one."]}, "run_times": {"this_property": ["r²SCAN+rVV10 single point with band energies, 6 runs (16 atoms, 48 k-points): from 13 s (bands at 27 k-points) to 40 s (bands at 320 k-points) on 16 vCPUs (Intel Xeon), summing to 2.5 min.", "BoltzTraP2, band interpolation and Boltzmann transport (16 atoms, 8 bands, 464 irreducible k-points): 10 s on 4 vCPUs (AMD EPYC).", "Together these used 41 vCPU-minutes."]}}